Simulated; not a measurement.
{"formula": "YbB6", "space_group": "Pm-3m", "property": "the f ion's valence, multiplet and levels, and the gap that they leave", "method": {"name": "the Hubbard-I limit, starting from the crystal as relaxed in r²SCAN", "program": "Elk 10.2.4; Quantum ESPRESSO 7.5 for the free ion's tabulated level and orbital", "run_in": "PBEsol", "as_run": ["Hubbard-I limit, from all-electron PBEsol without spin in Elk, with Yb's 4f electrons held in its core. The model omits their mixing with the bands, and their crystal field. The count is changed on every Yb at once, so a dilute one's levels may differ."], "by_quantity": ["band gap: PBEsol with Hubbard-I f levels", "effective moment of the f ion: the free ion's multiplets, at 300 K", "valence of the f ion: Hubbard-I limit"], "in_general": "All-electron PBEsol holds the f electrons in the core. Half an electron more or fewer gives the energy to gain or lose one. The free ion's multiplets are added, scaled to the lanthanides' measured spectra and ionisation energies (NIST). Mixing, crystal field and relaxation are left out. The loss energy is within 0.4 eV of EuO's and Ce₂O₃'s measured gaps, the gain energy 1 eV under Eu₂O₃'s (arXiv:1203.6771, cond-mat/0503667). Elk gives the crystal's levels, Quantum ESPRESSO the free ion's level and orbital, and TRIQS its multiplets. Our own scripts integrate the orbital's repulsion, add these up and choose the valence.", "caveats": ["The f level, and any gap that it sets, moves by about 0.3 eV with the size of the sphere in which the f electrons are held."]}, "notes": ["Hubbard-I limit, from all-electron PBEsol without spin in Elk, with Yb's 4f electrons held in its core. The model omits their mixing with the bands, and their crystal field. The count is changed on every Yb at once, so a dilute one's levels may differ."], "values": {"f_ion's_valence_in_the_Hubbard-I_limit": 2, "energy_to_lift_an_f_electron_into_the_empty_bands_in_the_Hubbard-I_limit_in_eV": 1.1, "energy_to_bring_an_electron_from_the_filled_bands_into_the_f_shell_in_the_Hubbard-I_limit_in_eV": null, "gap_in_the_Hubbard-I_limit_where_it_is_zero_or_a_4f_level_sets_it_in_eV": "under 0.3", "PBEsol_gap_of_the_bands_other_than_f_at_the_valence_in_the_Hubbard-I_limit_in_eV": "under 0.3", "free_f_ion's_effective_moment_at_300_K_in_μB": 0}, "structure": {"cell": {"a": 4.111}, "sites": [["Yb", "1a", 0, 0, 0], ["B", "6f", 0.2006, 0.5, 0.5]], "relaxed_in": "r²SCAN", "starting_structure": "a calculated one from the Materials Project"}, "notes_on_the_results": {"notes": ["Yb is divalent here, with a full 4f shell. For each Yb, it would cost 1.1 eV to lift one into the empty bands.", "With divalent Yb, the other bands are metallic, or nearly so, in PBEsol, and the 4f level lies that far below the Fermi level.", "Leaving the ion in an excited multiplet gives further strong peaks, which cost up to 1.3 eV more in photoemission.", "The words here may give a plain number for what is only a bound, is another crystal's or has no value. The values say which it is."]}, "run_times": {"this_calculation": ["Elk, PBEsol all-electron ground state with f electrons in the core, 2 runs (7 atoms): 32 to 40 s each on 16 vCPUs (AMD EPYC)."]}}